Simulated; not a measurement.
{"molecule": "CoCp(NMe3)", "what": "How (cyclopentadienyl)(trimethylamine)cobalt ionises, takes up an electron and breaks into ions, in the gas", "formula": "C8H14CoN", "ligands": {"Cp": "cyclopentadienyl", "NMe3": "trimethylamine"}, "about": "Each species is calculated as one molecule in vacuum, in its lowest form found. Molecules are chosen to fill series, and some have never been made.", "series": ["The ions of MCp(NMe3), in the gas", "The ions of CoCpL (L neutral), in the gas", "Ions by the loss of Cp from MCp(NMe3), in the gas", "Ions by the loss of Cp from CoCpL (L neutral), in the gas", "Ions by the loss of NMe3 from MCp(NMe3), in the gas", "Ions by the loss of L from CoCpL (L neutral), in the gas"], "method": {"program": "PySCF 2.15.1, with density fitting. Our own code converges most of its orbitals, by direct minimisation, moves the atoms, and does some of its sums in a faster order.", "structures": "Relaxed in ωB97X-D3(BJ) and def2-TZVP (def2-SVP on C and H past 12 atoms), with core potentials beyond Kr, and with diffuse s and p functions for an anion. Differences of its forces gave the harmonic vibrations. Hirshfeld's charges and spins rest on spherical, spin-restricted Hartree–Fock atoms in their ground configurations, with fractional fillings.", "search": "A neutral's shapes, conformers and spins were searched with the learned potential OrbMol-v2, and then with DFT. Each ion was relaxed in its likely spins, first in def2-SVP, from the neutral's structure, from forms that the potential proposed and, with up to 8 atoms, from stretched and bent ones. It's the lowest form that any start reached, even if its bonds changed. Other isomers weren't searched for, and may lie lower. For Co(NMe3)⁻, a low form with other bonds that the search had passed over was then tried in ωB97M-V. Whatever its spin, such a further form is given only if, with the shared terms, it's over 0.05 eV below the first in ωB97M-V, and below it in another functional too.", "energies": "Differences of single points on those structures, with all electrons and scalar relativity (X2C), in x2c-TZVPPall with diffuse s, p and d functions (on H, x2c-TZVPall with a diffuse s). Each electronic state is the lowest found in ωB97X-D3(BJ), and the other methods start from it. Open shells are unrestricted, and so is a singlet where that was found to lower it. The main method is ωB97M-V, whose VV10 term is added after convergence, and B2GP-PLYP is a double hybrid. Each species has the spin that is lowest in ωB97M-V, unless all three other functionals put another lower. PBE0, and r²SCAN more so, tend to spread a hole or an extra electron too widely, which makes such ions too stable. An anion counts only if it holds its electron, in ωB97M-V and at its own structure, since the energy of one that doesn't depends on the basis.", "shared_terms": "Every method's value includes the same spin–orbit shift, from two-component X2C with Boettger's screening, in a split-valence basis, with 30% exact and 70% non-collinear Slater exchange, whose spin part is scaled where a transition metal's spin would otherwise change. In tests that scaling itself lowered a state by up to 0.14 eV (2% of an ionisation energy), and which states had it isn't recorded. The shift can also miss much of a degenerate level's lowering, which matters most in small radicals of heavy metals. Adiabatic values and thresholds are for 0 K, with the same unscaled zero-point energies. Vertical ones have none. An affinity is positive where the anion lies below the neutral.", "neutrals_whose_search_was_refined_in_PBE0-D3(BJ)_in_dft": ["CoCp(NMe3)", "Cp", "CoCp", "NMe3"]}, "checks_against_measurements": ["On 24 measured vertical ionisation energies of transition metals' compounds (d⁰ and d¹⁰ halides and oxides, metallocenes and two carbonyls), ωB97M-V is off by a mean of 0.22 eV (2.3%), which passes the limit of 5% that was set beforehand, as do its trends. It had no case like this one, so this counts as unchecked.", "On 23 measured adiabatic ionisation energies of transition metals' compounds (small oxides, carbonyls, Cp compounds and three monofluorides), ωB97M-V is off by a mean of 0.22 eV (2.9%), which passes the limit of 5% that was set beforehand, as do its trends. It had no case like this one, so this counts as unchecked.", "On 36 measured adiabatic electron affinities of transition metals' compounds (mostly oxides and carbonyls, with only two halides), ωB97M-V is off by a mean of 0.20 eV (9.8%), which passes the limit of 12% that was set beforehand, as do its trends. It had no case like this one, so this counts as unchecked.", "On 14 measured vertical detachment energies (two thirds of them of metal halides' closed-shell anions), ωB97M-V is off by a mean of 0.13 eV (2.7%), but that is too few to judge. It gave no value for 1 more. Its mean signed error is -2.0%, and its largest is 0.22 eV. Its differences between related molecules are 17% off, and 5 of the 5 that are clearly not zero have the right sign. The other methods' mean errors are PBE0-D3(BJ) 11.1% on 14, r²SCAN-D4 15.0% on 14, B2GP-PLYP-D3(BJ) 5.4% on 14, CCSD(T) 1.2% on 14.", "On 16 measured thresholds of dissociative ionisation (of halomethanes, three hydrides and three carbonyls), ωB97M-V is off by a mean of 0.25 eV (2.1%), which passes the limit of 3% that was set beforehand, as do its trends. It had no case like this one, so this counts as unchecked.", "Vertical affinities and the other thresholds have no check of their own."], "check_of_the_search": "120 of these molecules, of up to 25 atoms, were drawn at random and calculated again from other starts, with twice the search. Of 63 main-group ones, 59 kept their ionisation energies and adiabatic affinity within 0.05 eV (about 0.5% of an ionisation energy), and in 1 a value changed by over 0.2 eV or only one search found the ion. Of 57 with a transition metal, 54 kept their ionisation energies and adiabatic affinity within 0.05 eV (about 0.5% of an ionisation energy), and in none a value changed by over 0.2 eV or only one search found the ion.", "check_in_a_second_code": "Psi4 1.11 repeated ωB97M-V's single points for 56 small molecules drawn at random, from its own first guess and with no search for the electronic state. Of 99 adiabatic ionisation energies and affinities, 88 agree within 0.02 eV (about 0.2% of an ionisation energy, or 1% of an affinity), and 9 differ by over 0.1 eV. In 8 of those Psi4's total energies are the higher, as they would be if it stopped in a higher state. The median difference is 0.3 meV. ", "doubts": ["Some of these results are doubtful; see the notes after them."], "ionisation": {"vertical_ionisation_energy": {"eV": {"ωB97M-V": 5.57, "PBE0-D3(BJ)": 5.48, "r²SCAN-D4": 5.68, "B2GP-PLYP-D3(BJ)": 5.94}, "agreement": "They agree on its sign, and span 0.46 eV (8% of ωB97M-V's).", "of_which_eV": {"spin–orbit": 0.0}}, "adiabatic_ionisation_energy": {"eV": {"ωB97M-V": 5.55, "PBE0-D3(BJ)": 5.45, "r²SCAN-D4": 5.63, "B2GP-PLYP-D3(BJ)": 5.91}, "agreement": "They agree on its sign, and span 0.46 eV (8% of ωB97M-V's).", "of_which_eV": {"zero-point": 0.05, "spin–orbit": 0.0}}, "the_ion's_relaxation_from_the_neutral's_structure_in_ωB97M-V_eV": -0.07, "the_orbital_that_is_emptied_in_ωB97M-V": {"percent_on": {"Co 3d": 92, "C 2p": 6}, "rms_radius_Å": 1.0, "without_that_electron_it_is_a": "quartet"}}, "attachment": {"adiabatic_electron_affinity": {"the_ion_is": "loosely held pieces", "eV": {"ωB97M-V": -0.59, "PBE0-D3(BJ)": -0.45, "r²SCAN-D4": -0.44, "B2GP-PLYP-D3(BJ)": -0.63}, "agreement": "They agree on its sign, and span 0.19 eV (32% of ωB97M-V's).", "of_which_eV": {"zero-point": 0.12, "spin–orbit": 0.0}}, "anion's_vertical_detachment_energy": {"the_ion_is": "loosely held pieces", "eV": {"ωB97M-V": 0.76, "PBE0-D3(BJ)": 0.96, "r²SCAN-D4": 1.2, "B2GP-PLYP-D3(BJ)": 0.92}, "agreement": "They agree on its sign, and span 0.44 eV (58% of ωB97M-V's).", "of_which_eV": {"spin–orbit": -0.02}}, "the_extra_electron's_orbital_in_the_relaxed_anion_in_ωB97M-V": {"percent_on": {"Co 4s": 73, "beyond the free atoms' filled and partly filled shells": 22}, "rms_radius_Å": 2.3, "without_that_electron_it_is_a": "triplet"}, "notes": ["At the neutral's structure, CoCp(NMe3)⁻ isn't bound in these calculations, so no vertical affinity is given.", "CoCp(NMe3)⁻ has 1 stretched or broken Co–N bond (4.87 Å). Without the long bond, its pieces are C5H5Co (Hirshfeld charge -0.92) and C3H9N (Hirshfeld charge -0.08).", "A spectrum is unlikely to show the adiabatic value, since that form is so unlike the neutral, and a barrier may lie between them.", "In ωB97M-V the anion lies above the neutral and a free electron, so it's at best metastable.", "With its dipole of 5.7 D in ωB97M-V, the neutral may hold an electron very weakly at its own structure, farther out than these bases reach."]}, "breaking": {"a_threshold_is": "The least energy that an electron has to bring, for two parts at rest in their lowest forms. An ion can appear later than that, since no barrier or rate of breaking is calculated, and attachment happens only at the molecule's resonances, which aren't calculated either. A negative threshold means that the step gives out energy. To break a bond into neutrals or an ion pair, an electron usually has to excite the molecule first, which can take several eV more than the energy given. Only the breaks that are listed were calculated, and another, such as one within a ligand or the loss of H2 or HX, may need less.", "breaks": [{"parts": [{"species": "Co(NMe3)", "name": "(trimethylamine)cobalt", "spins": {"Co(NMe3)": "quartet", "Co(NMe3)⁺": "triplet", "Co(NMe3)⁻": "triplet"}, "in_ωB97M-V_eV": {"adiabatic ionisation energy": 5.65, "adiabatic electron affinity, to Co(NMe3)⁻ (as loosely held pieces)": 0.19}, "notes": ["Co(NMe3)⁻ has 1 stretched or broken Co–N bond (4.87 Å). Without the long bond, its pieces are Co (Hirshfeld charge -0.86) and C3H9N (Hirshfeld charge -0.13)."]}, {"species": "Cp", "name": "cyclopentadienyl radical", "spins": {"Cp": "doublet", "Cp⁺": "triplet", "Cp⁻": "singlet"}, "in_ωB97M-V_eV": {"adiabatic ionisation energy": 8.32, "adiabatic electron affinity": 1.78}}], "thresholds": [{"bond dissociation energy at 0 K": "CoCp(NMe3) → Co(NMe3) + Cp", "eV": {"ωB97M-V": 3.49, "PBE0-D3(BJ)": 3.37, "r²SCAN-D4": 3.54, "B2GP-PLYP-D3(BJ)": 3.89}, "agreement": "They agree on its sign, and span 0.52 eV (15% of ωB97M-V's).", "of_which_eV": {"zero-point": -0.14, "spin–orbit": -0.01}}, {"dissociative ionisation": "e⁻ + CoCp(NMe3) → Co(NMe3)⁺ + Cp + 2 e⁻", "eV": {"ωB97M-V": 9.13, "PBE0-D3(BJ)": 9.13, "r²SCAN-D4": 9.41, "B2GP-PLYP-D3(BJ)": 9.26}, "agreement": "They agree on its sign, and span 0.28 eV (3% of ωB97M-V's).", "of_which_eV": {"zero-point": -0.14, "spin–orbit": -0.01}, "dissociation_energy_of_CoCp(NMe3)⁺_into_these_in_ωB97M-V_eV": 3.58}, {"dissociative ionisation": "e⁻ + CoCp(NMe3) → Co(NMe3) + Cp⁺ + 2 e⁻", "eV": {"ωB97M-V": 11.8, "PBE0-D3(BJ)": 11.62, "r²SCAN-D4": 11.74, "B2GP-PLYP-D3(BJ)": 12.07}, "agreement": "They agree on its sign, and span 0.45 eV (4% of ωB97M-V's).", "of_which_eV": {"zero-point": -0.06, "spin–orbit": -0.01}, "dissociation_energy_of_CoCp(NMe3)⁺_into_these_in_ωB97M-V_eV": 6.25}, {"dissociative attachment": "e⁻ + CoCp(NMe3) → Co(NMe3)⁻ (as loosely held pieces) + Cp", "eV": {"ωB97M-V": 3.29, "PBE0-D3(BJ)": 3.16, "r²SCAN-D4": 3.36, "B2GP-PLYP-D3(BJ)": 3.49}, "agreement": "They agree on its sign, and span 0.33 eV (10% of ωB97M-V's).", "of_which_eV": {"zero-point": -0.21, "spin–orbit": 0.0}, "dissociation_energy_of_CoCp(NMe3)⁻_into_these_in_ωB97M-V_eV": 2.7}, {"dissociative attachment": "e⁻ + CoCp(NMe3) → Co(NMe3) + Cp⁻", "eV": {"ωB97M-V": 1.7, "PBE0-D3(BJ)": 1.64, "r²SCAN-D4": 1.85, "B2GP-PLYP-D3(BJ)": 2.05}, "agreement": "They agree on its sign, and span 0.41 eV (24% of ωB97M-V's).", "of_which_eV": {"zero-point": -0.14, "spin–orbit": -0.01}, "dissociation_energy_of_CoCp(NMe3)⁻_into_these_in_ωB97M-V_eV": 1.11}, {"ion pair": "e⁻ + CoCp(NMe3) → Co(NMe3)⁺ + Cp⁻ + e⁻", "eV": {"ωB97M-V": 7.35, "PBE0-D3(BJ)": 7.4, "r²SCAN-D4": 7.72, "B2GP-PLYP-D3(BJ)": 7.42}, "agreement": "They agree on its sign, and span 0.37 eV (5% of ωB97M-V's).", "of_which_eV": {"zero-point": -0.13, "spin–orbit": -0.01}}]}, {"parts": [{"species": "CoCp", "name": "(cyclopentadienyl)cobalt", "spins": {"CoCp": "triplet", "CoCp⁺": "quartet", "CoCp⁻": "quartet"}, "in_ωB97M-V_eV": {"adiabatic ionisation energy": 6.74, "adiabatic electron affinity": 0.65}}, {"species": "NMe3", "name": "trimethylamine", "spins": {"NMe3": "singlet", "NMe3⁺": "doublet"}, "in_ωB97M-V_eV": {"adiabatic ionisation energy": 7.72}, "notes": ["No form of NMe3⁻ was found that holds its electron and lies less than 1 eV above NMe3, in ωB97X-D3(BJ) and without zero-point energy."]}], "thresholds": [{"bond dissociation energy at 0 K": "CoCp(NMe3) → CoCp + NMe3", "eV": {"ωB97M-V": 1.37, "PBE0-D3(BJ)": 1.37, "r²SCAN-D4": 1.58, "B2GP-PLYP-D3(BJ)": 1.52}, "agreement": "They agree on its sign, and span 0.21 eV (15% of ωB97M-V's).", "of_which_eV": {"zero-point": -0.11, "spin–orbit": 0.0}}, {"dissociative ionisation": "e⁻ + CoCp(NMe3) → CoCp⁺ + NMe3 + 2 e⁻", "eV": {"ωB97M-V": 8.1, "PBE0-D3(BJ)": 8.01, "r²SCAN-D4": 8.3, "B2GP-PLYP-D3(BJ)": 8.57}, "agreement": "They agree on its sign, and span 0.56 eV (7% of ωB97M-V's).", "of_which_eV": {"zero-point": -0.06, "spin–orbit": 0.0}, "dissociation_energy_of_CoCp(NMe3)⁺_into_these_in_ωB97M-V_eV": 2.55}, {"dissociative ionisation": "e⁻ + CoCp(NMe3) → CoCp + NMe3⁺ + 2 e⁻", "eV": {"ωB97M-V": 9.09, "PBE0-D3(BJ)": 8.93, "r²SCAN-D4": 9.05, "B2GP-PLYP-D3(BJ)": 9.22}, "agreement": "They agree on its sign, and span 0.29 eV (3% of ωB97M-V's).", "of_which_eV": {"zero-point": -0.15, "spin–orbit": 0.0}, "dissociation_energy_of_CoCp(NMe3)⁺_into_these_in_ωB97M-V_eV": 3.54}, {"dissociative attachment": "e⁻ + CoCp(NMe3) → CoCp⁻ + NMe3", "eV": {"ωB97M-V": 0.71, "PBE0-D3(BJ)": 0.57, "r²SCAN-D4": 0.58, "B2GP-PLYP-D3(BJ)": 0.74}, "agreement": "They agree on its sign, and span 0.17 eV (24% of ωB97M-V's).", "of_which_eV": {"zero-point": -0.17, "spin–orbit": 0.0}, "dissociation_energy_of_CoCp(NMe3)⁻_into_these_in_ωB97M-V_eV": 0.12}, {"ion pair": "e⁻ + CoCp(NMe3) → CoCp⁻ + NMe3⁺ + e⁻", "eV": {"ωB97M-V": 8.44, "PBE0-D3(BJ)": 8.13, "r²SCAN-D4": 8.05, "B2GP-PLYP-D3(BJ)": 8.44}, "agreement": "They agree on its sign, and span 0.39 eV (5% of ωB97M-V's).", "of_which_eV": {"zero-point": -0.21, "spin–orbit": 0.0}}]}], "notes": ["In ωB97M-V the lowest dissociative ionisation here is e⁻ + CoCp(NMe3) → CoCp⁺ + NMe3 + 2 e⁻, at 8.10 eV. It's the lowest in the other methods too.", "In ωB97M-V the lowest dissociative attachment here is e⁻ + CoCp(NMe3) → CoCp⁻ + NMe3, at 0.71 eV. It's the lowest in the other methods too."]}, "structures": [{"species": "CoCp(NMe3)", "spin": "triplet", "⟨S²⟩_in_ωB97M-V": 2.02, "spins_relaxed": ["singlet", "triplet"], "in_ωB97X-D3(BJ)": {"parts": [{"part": "Co", "count": 1, "Hirshfeld_charge_e": 0.04, "Hirshfeld_spin": 1.85}, {"part": "Cp", "count": 1, "distances_Å": {"Co–C": [2.121, 2.135, 2.145, 2.179, 2.183]}, "Hirshfeld_charge_e": -0.31, "Hirshfeld_spin": 0.1}, {"part": "NMe3", "count": 1, "distances_Å": {"Co–N": 2.05}, "Hirshfeld_charge_e": 0.27, "Hirshfeld_spin": 0.06}], "angles_degrees": {"Cp–Co–N": [151]}, "zero_point_energy_eV": 5.637, "atoms_Å": "Co 0.000 0.000 0.000; C -0.478 -0.522 2.015; C -1.028 0.759 1.693; C -1.969 0.569 0.631; C -2.001 -0.817 0.307; C -1.079 -1.494 1.162; H 0.250 -0.725 2.802; H -0.817 1.697 2.206; H -2.582 1.347 0.173; H -2.637 -1.282 -0.448; H -0.889 -2.568 1.183; C 0.965 0.566 -2.670; N 1.080 -0.506 -1.668; C 0.530 -1.758 -2.207; C 2.491 -0.697 -1.294; H -0.093 0.713 -2.926; H 1.531 0.317 -3.589; H 1.359 1.505 -2.255; H 1.084 -2.079 -3.111; H 0.592 -2.540 -1.439; H -0.529 -1.609 -2.457; H 2.892 0.235 -0.872; H 2.562 -1.486 -0.532; H 3.102 -0.984 -2.172"}}, {"species": "CoCp(NMe3)⁺", "spin": "quartet", "⟨S²⟩_in_ωB97M-V": 3.76, "spins_relaxed": ["doublet", "quartet"], "electronic_energies_of_other_low_spins_over_this_one_eV": {"doublet": {"ωB97M-V": 0.51, "PBE0-D3(BJ)": 0.53, "r²SCAN-D4": 0.26, "B2GP-PLYP-D3(BJ)": 0.66, "note": "This is a mixture of spins (⟨S²⟩ is 1.05 in ωB97M-V), so the pure doublet's gap may differ much."}}, "starts_relaxed": {"by the learned potential": 52, "by DFT": 4}, "in_ωB97X-D3(BJ)": {"parts": [{"part": "Co", "count": 1, "Hirshfeld_charge_e": 0.42, "Hirshfeld_spin": 2.58}, {"part": "Cp", "count": 1, "distances_Å": {"Co–C": [2.128, 2.13, 2.203, 2.207, 2.259]}, "Hirshfeld_charge_e": 0.14, "Hirshfeld_spin": 0.35}, {"part": "NMe3", "count": 1, "distances_Å": {"Co–N": 2.01}, "Hirshfeld_charge_e": 0.43, "Hirshfeld_spin": 0.07}], "angles_degrees": {"Cp–Co–N": [146]}, "zero_point_energy_eV": 5.683, "atoms_Å": "Co 0.000 0.000 0.000; C -0.617 -0.195 2.027; C -1.340 0.873 1.407; C -2.153 0.309 0.376; C -1.940 -1.097 0.365; C -0.988 -1.411 1.374; H 0.065 -0.102 2.874; H -1.307 1.924 1.696; H -2.831 0.860 -0.277; H -2.414 -1.810 -0.311; H -0.619 -2.407 1.621; C 0.994 0.772 -2.548; N 0.885 -0.471 -1.742; C 0.122 -1.492 -2.498; C 2.241 -0.989 -1.429; H -0.011 1.160 -2.765; H 1.511 0.570 -3.501; H 1.566 1.531 -1.993; H 0.638 -1.728 -3.444; H 0.034 -2.406 -1.896; H -0.883 -1.110 -2.720; H 2.815 -0.232 -0.875; H 2.157 -1.901 -0.820; H 2.785 -1.231 -2.358"}}, {"species": "CoCp(NMe3)⁻", "spin": "quartet", "⟨S²⟩_in_ωB97M-V": 3.77, "spins_relaxed": ["doublet", "quartet"], "starts_relaxed": {"by the learned potential": 48, "by DFT": 6}, "in_ωB97X-D3(BJ)": {"parts": [{"part": "Co", "count": 1, "Hirshfeld_charge_e": -0.35, "Hirshfeld_spin": 2.75}, {"part": "Cp", "count": 1, "distances_Å": {"Co–C": [2.219, 2.22, 2.222, 2.225, 2.227]}, "Hirshfeld_charge_e": -0.57, "Hirshfeld_spin": 0.17}, {"part": "NMe3", "count": 1, "distances_Å": {"Co–N": 4.868}, "Hirshfeld_charge_e": -0.08, "Hirshfeld_spin": 0.07}], "angles_degrees": {"Cp–Co–N": [97]}, "zero_point_energy_eV": 5.521, "atoms_Å": "Co 0.000 0.000 0.000; C -1.797 -0.311 -1.265; C -2.179 0.446 -0.118; C -1.930 -0.360 1.035; C -1.408 -1.612 0.599; C -1.327 -1.583 -0.828; H -1.858 0.025 -2.302; H -2.588 1.457 -0.120; H -2.115 -0.071 2.071; H -1.138 -2.450 1.242; H -0.983 -2.395 -1.471; C 2.278 -5.570 1.590; N 2.186 -4.174 1.222; C 1.649 -3.371 2.308; C 1.414 -3.993 0.002; H 2.737 -6.149 0.772; H 2.910 -5.685 2.486; H 1.283 -6.023 1.814; H 2.317 -3.431 3.184; H 0.635 -3.708 2.622; H 1.570 -2.319 1.994; H 1.901 -4.529 -0.830; H 0.373 -4.374 0.099; H 1.356 -2.924 -0.253"}}], "notes_on_the_results": {"doubts": ["In r²SCAN-D4, Co(NMe3)⁺ slid away from the electronic state that it started in.", "CoCp⁻ keeps 1 imaginary mode, of up to 175i cm⁻¹, which pushing the atoms that way didn't remove."]}, "run_times": ["ωB97X-D3(BJ) relaxations of a neutral species, with its vibrations, and its single points in four functionals and with spin–orbit coupling, and its ions at that structure, its Hartree–Fock orbitals and its dipole in small fields, in PySCF (24 atoms): 2,770 s on 16 vCPUs (Intel Xeon).", "search over the ions' shapes, conformers and spins, with the learned potential OrbMol-v2, 5 runs (10 to 24 atoms): 28 to 260 s each on 4 vCPUs (AMD EPYC).", "ωB97X-D3(BJ) relaxations of a cation, with its vibrations, and its single points in four functionals and with spin–orbit coupling, in PySCF (24 atoms): 2,146 s on 16 vCPUs (Intel Xeon).", "ωB97X-D3(BJ) relaxations of an anion, with its vibrations, and its single points in four functionals and with spin–orbit coupling, in PySCF (24 atoms): 4,035 s on 16 vCPUs (Intel Xeon).", "search over shapes, conformers and spins, with the learned potential OrbMol-v2 (14 atoms): 36 s on 4 vCPUs (AMD EPYC).", "ωB97X-D3(BJ) relaxations of a neutral species, with its vibrations, and its single points in four functionals and with spin–orbit coupling, and its ions at that structure, its Hartree–Fock orbitals and its dipole in small fields, in PySCF, 3 runs (10 to 14 atoms): 304 to 1,927 s each on 4 vCPUs (AMD EPYC).", "ωB97X-D3(BJ) relaxations of a cation, with its vibrations, and its single points in four functionals and with spin–orbit coupling, in PySCF, 3 runs (10 to 14 atoms): 242 to 1,411 s each on 4 vCPUs (AMD EPYC).", "ωB97X-D3(BJ) relaxations of an anion, with its vibrations, and its single points in four functionals and with spin–orbit coupling, in PySCF, 2 runs (10 to 14 atoms): 441 to 1,983 s each on 4 vCPUs (AMD EPYC).", "ωB97X-D3(BJ) relaxations of an anion, with a single point in ωB97M-V, in PySCF (14 atoms): 206 s on 4 vCPUs (Intel Xeon).", "ωB97X-D3(BJ) relaxations of a neutral species, with its vibrations, and its single points in four functionals and with spin–orbit coupling, and its ions at that structure, its Hartree–Fock orbitals and its dipole in small fields, in PySCF (11 atoms): 3,875 s on 8 vCPUs (Intel Xeon).", "ωB97X-D3(BJ) relaxations of a cation, with its vibrations, and its single points in four functionals and with spin–orbit coupling, in PySCF (11 atoms): 2,150 s on 8 vCPUs (Intel Xeon).", "ωB97X-D3(BJ) relaxations of an anion, with its vibrations, and its single points in four functionals and with spin–orbit coupling, in PySCF (11 atoms): 4,052 s on 8 vCPUs (Intel Xeon).", "ωB97X-D3(BJ) relaxations of an anion, in PySCF (13 atoms): 129 s on 4 vCPUs (AMD EPYC)."]}